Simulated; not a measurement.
{"material": "amorphous SiO₂/largely crystalline HfO₂ with an oxide layer of 50% P and 50% Tc", "family": "dipole layers between amorphous silica and largely crystalline hafnia", "design": {"dopant": "P", "codopant": "Tc", "share": 50}, "added_cations_1e14_per_cm2": {"P": 3.63, "Tc": 3.63}, "method": "Learned potentials made this structure. NEP89 quenched the two films, and PET-MAD relaxed them, and then, with every mass set to 25 u, melted the middle of the stack at 5000 K, held it at 3200 K for 4.5 ps, cooled it to 1400 K in 9 ps and then to 100 K, and relaxed it. r²SCAN at 500 eV (PAW, Γ point, dipole correction) then relaxed it for up to 12 steps, towards 0.12 eV/Å. Atoms tagged 0 stayed where the potentials put them, and those tagged 2 moved as one body. The undoped stacks' and crystalline oxides' values were calculated beforehand in the DFT code, with the same PAW files. A threshold shift is the vacuum step of a blank, which is the same stack with a layer of HfO₂, less this stack's. In trials with P alone, no chain of bonds joined the silica to the hafnia in 3 of 16 cells. The shift of such a cell is that of two separate faces with the oxide between them, and not of a bonded gate stack. In trials with Tc alone, no chain of bonds joined the silica to the hafnia in 8 of 11 cells. The shift of such a cell is that of two separate faces with the oxide between them, and not of a bonded gate stack.", "check_against_measurements": "This method missed its check: for six elements, differences between mean shifts were 0.32 V off, where 0.25 was allowed and predicting no change gives 0.44. That supports a large change's direction, and not its size. The other quantities are unchecked. No measured shift was compared for P. No measured shift was compared for Tc.", "limits": "There is no silicon channel, gate metal or fixed charge, and the layer was put at the interface by hand. The potentials have no explicit long-range electrostatics. PET-MAD's energies favour large dipoles more than r²SCAN's do, so it probably exaggerates differences between layers. The slab's free faces can set its gap. The melt's height is fixed by an assumed volume for each oxide, which the added thickness mostly repeats.", "note": "This is one small glass. Its step scatters from glass to glass by 0.6 to 1.2 V, depending on the layer, so only the mean of many is a prediction. A state's shares are as the DFT code divides it among the atoms, and another division would give other shares.", "zero_of_the_shifts": "The blank only adds HfO₂ to HfO₂, which should shift nothing, yet its vacuum step lies 0.26 ± 0.05 V from that of the stack with no layer, for an unknown cause. So the zero of these shifts is unsure by about that much, and those from the blank were mostly more negative than the measured ones.", "r2SCAN": {"vacuum_step_hafnia_less_silica_eV": -0.641, "slab_gap_eV": 1.188, "highest_filled_state_shares": {"O": 0.95, "Si": 0.0, "Hf": 0.05, "Tc": 0.0, "P": 0.0}, "lowest_empty_state_shares": {"O": 0.5, "Si": 0.0, "Hf": 0.0, "Tc": 0.49, "P": 0.01}, "threshold_shift_V": -0.357, "largest_force_left_eV_per_angstrom": 0.11, "dopants": {"P": {"effective_coordination_number": 3.9, "oxygen_bond_angstrom": 1.538, "share_of_its_oxygens_on_Si": 0.13, "share_of_its_oxygens_on_Hf": 0.6}, "Tc": {"effective_coordination_number": 3.86, "oxygen_bond_angstrom": 1.724, "share_of_its_oxygens_on_Si": 0.0, "share_of_its_oxygens_on_Hf": 0.41}}, "Si_O_Si_bridges": 46, "oxygens_on_one_Si": 4, "O_O_bonds": 0}, "structure_from_the_learned_potentials": {"cell_angstrom": [10.5, 10.5, 32.0], "elements": "O O Si Si Si Si O Si O O O Si O O O O O O O O Si Si Si Si O O O O O O O Si O O O O O O Si O Si O O O Si Si Si Si O O Si Si Si O O O Si O O O O O O Si Si Si O O O O O O Hf O O O Hf O Hf O O Hf Hf O Hf O O O O Hf O Hf Hf O O O O O O O O O O O O O O O O Hf O O Hf Hf O Hf O O O O Hf Hf Hf O Hf Hf Hf Hf O O O O O O Hf O O O O Hf Hf O O Hf O Tc O O O P O O O O P O Tc O O O Tc Tc P O O P O O O O O O O O O O", "tags": "01000011111001110101001001000010001001101101101111101111101100010011000011211122222122212221112211222121211111121222211212121221121122211211212111111111111111111111111111111111", "positions_angstrom": [[1.488, 1.186, 7.241], [3.573, 1.35, 10.319], [5.208, 3.607, 6.585], [2.001, 6.512, 8.806], [0.108, 1.765, 7.935], [2.524, 10.424, 7.015], [0.268, 4.051, 11.767], [8.274, 1.224, 12.37], [4.079, 2.55, 12.598], [3.504, 10.368, 12.476], [7.124, 2.347, 12.437], [10.142, 4.735, 8.235], [2.964, 9.984, 8.534], [9.936, 9.099, 10.576], [4.791, 9.516, 10.398], [8.037, 0.029, 13.439], [0.076, 7.246, 5.441], [0.816, 6.092, 14.315], [6.92, 10.474, 6.453], [5.844, 9.271, 12.862], [5.449, 0.636, 6.787], [6.545, 5.991, 6.726], [4.148, 4.124, 12.994], [3.738, 6.014, 6.45], [5.057, 3.62, 8.201], [6.478, 3.789, 10.323], [7.717, 6.801, 5.971], [5.443, 2.107, 6.108], [2.614, 6.814, 5.617], [1.752, 9.341, 6.083], [2.385, 6.937, 10.293], [5.653, 4.68, 9.264], [9.348, 0.839, 7.426], [1.266, 7.563, 7.81], [8.178, 8.136, 12.282], [9.539, 5.99, 7.415], [3.376, 6.123, 8.035], [4.066, 7.626, 12.048], [9.566, 4.924, 11.124], [9.103, 8.836, 6.556], [4.519, 9.183, 11.963], [10.337, 1.012, 9.456], [10.342, 3.314, 7.455], [9.689, 1.873, 12.737], [6.872, 3.853, 11.901], [9.23, 7.217, 6.37], [3.195, 1.382, 11.914], [7.353, 9.072, 13.321], [4.734, 5.656, 10.194], [9.266, 4.46, 9.58], [0.518, 2.782, 12.758], [4.172, 0.146, 9.412], [3.636, 6.34, 11.16], [8.23, 4.72, 12.002], [9.935, 6.506, 11.118], [0.204, 8.174, 13.022], [9.683, 7.971, 11.721], [7.96, 9.428, 8.65], [1.666, 1.811, 12.154], [8.19, 0.559, 10.879], [6.523, 4.466, 6.159], [3.907, 4.44, 6.022], [3.986, 0.092, 6.268], [9.128, 10.302, 9.804], [1.427, 7.761, 6.193], [8.323, 10.082, 7.224], [5.703, 4.542, 12.781], [3.187, 5.104, 12.101], [5.176, 6.732, 6.26], [1.083, 5.178, 8.846], [6.45, 5.825, 8.377], [5.37, 0.556, 8.407], [5.43, 3.996, 21.027], [2.203, 0.59, 22.851], [7.491, 4.296, 24.736], [2.413, 3.086, 22.828], [8.448, 7.337, 18.951], [9.093, 5.69, 22.894], [7.492, 8.076, 26.115], [0.496, 6.83, 24.534], [3.991, 4.301, 24.746], [5.742, 5.412, 25.02], [3.99, 8.079, 26.121], [8.987, 2.378, 15.486], [5.742, 0.168, 25.028], [0.491, 4.3, 24.746], [9.241, 1.531, 26.508], [0.874, 8.699, 21.65], [2.24, 1.535, 26.515], [3.991, 2.831, 26.139], [5.742, 1.533, 26.506], [0.24, 7.046, 22.413], [7.234, 6.979, 22.312], [1.243, 3.824, 20.907], [2.242, 9.228, 26.552], [2.241, 3.98, 26.559], [7.756, 5.98, 20.501], [9.3, 2.941, 22.475], [9.238, 3.976, 26.557], [0.494, 9.554, 24.736], [3.984, 1.582, 24.552], [7.904, 0.533, 20.853], [2.24, 6.785, 26.499], [0.851, 0.973, 15.626], [7.49, 1.578, 24.55], [10.459, 5.988, 20.678], [3.614, 4.849, 21.424], [7.422, 3.133, 20.712], [6.086, 5.396, 22.574], [4.126, 1.404, 22.409], [9.348, 8.934, 19.442], [3.979, 6.83, 24.535], [0.585, 4.996, 18.971], [0.493, 8.078, 26.12], [5.743, 9.224, 26.547], [2.241, 0.174, 25.033], [7.491, 9.55, 24.729], [9.866, 6.242, 18.157], [7.887, 7.79, 17.07], [3.99, 9.555, 24.736], [1.937, 4.636, 15.426], [0.491, 2.831, 26.14], [8.723, 1.809, 19.546], [9.242, 6.781, 26.488], [0.592, 1.815, 22.454], [9.241, 5.411, 25.02], [2.241, 5.418, 25.024], [9.718, 9.727, 21.232], [4.261, 7.695, 15.1], [5.744, 3.977, 26.558], [5.856, 0.363, 22.914], [5.74, 2.832, 22.704], [5.74, 6.784, 26.486], [0.493, 1.583, 24.553], [7.491, 2.829, 26.136], [9.624, 3.65, 19.445], [9.428, 0.424, 22.95], [9.24, 9.221, 26.545], [8.948, 8.145, 22.3], [7.423, 1.703, 22.481], [9.243, 0.168, 25.029], [4.162, 10.147, 21.106], [7.49, 6.824, 24.532], [8.996, 4.509, 21.234], [7.398, 8.349, 14.774], [5.712, 0.59, 17.773], [4.026, 7.623, 20.103], [3.094, 9.086, 17.254], [8.146, 5.937, 15.296], [3.813, 5.182, 18.159], [4.327, 2.375, 20.712], [1.744, 5.523, 22.776], [5.41, 8.115, 22.399], [7.139, 1.558, 18.268], [0.54, 7.583, 14.438], [1.916, 6.389, 16.562], [3.161, 7.678, 16.355], [6.804, 8.235, 20.375], [4.356, 1.561, 17.681], [6.006, 10.469, 16.244], [10.395, 2.139, 16.346], [5.081, 8.717, 20.778], [8.252, 7.35, 15.629], [9.785, 7.906, 15.359], [3.598, 4.365, 14.472], [2.294, 4.338, 21.923], [1.7, 8.382, 15.001], [5.469, 9.777, 18.891], [2.537, 5.441, 19.001], [4.975, 4.713, 19.024], [3.398, 4.266, 17.017], [9.87, 1.394, 17.838], [0.886, 3.293, 14.271], [4.241, 6.592, 17.55], [0.716, 3.692, 16.972], [10.476, 1.101, 20.624]]}, "structure_after_r2SCAN": {"cell_angstrom": [10.5, 10.5, 32.0], "elements": "O O Si Si Si Si O Si O O O Si O O O O O O O O Si Si Si Si O O O O O O O Si O O O O O O Si O Si O O O Si Si Si Si O O Si Si Si O O O Si O O O O O O Si Si Si O O O O O O Hf O O O Hf O Hf O O Hf Hf O Hf O O O O Hf O Hf Hf O O O O O O O O O O O O O O O O Hf O O Hf Hf O Hf O O O O Hf Hf Hf O Hf Hf Hf Hf O O O O O O Hf O O O O Hf Hf O O Hf O Tc O O O P O O O O P O Tc O O O Tc Tc P O O P O O O O O O O O O O", "tags": "01000011111001110101001001000010001001101101101111101111101100010011000011211122222122212221112211222121211111121222211212121221121122211211212111111111111111111111111111111111", "positions_angstrom": [[1.488, 1.186, 7.241], [3.592, 1.362, 10.311], [5.208, 3.607, 6.585], [2.001, 6.512, 8.806], [0.108, 1.765, 7.935], [2.524, 10.424, 7.015], [0.227, 4.045, 11.736], [8.213, 1.188, 12.335], [3.994, 2.514, 12.628], [3.403, 10.339, 12.432], [7.062, 2.307, 12.431], [10.142, 4.735, 8.235], [2.964, 9.984, 8.534], [9.903, 9.095, 10.561], [4.753, 9.494, 10.388], [8.01, -0.017, 13.398], [0.076, 7.246, 5.441], [0.701, 6.024, 14.233], [6.92, 10.474, 6.453], [5.765, 9.33, 12.844], [5.449, 0.636, 6.787], [6.545, 5.991, 6.726], [4.089, 4.098, 12.971], [3.738, 6.014, 6.45], [5.057, 3.62, 8.201], [6.448, 3.766, 10.324], [7.717, 6.801, 5.971], [5.443, 2.107, 6.108], [2.614, 6.814, 5.617], [1.752, 9.341, 6.083], [2.378, 6.943, 10.29], [5.653, 4.68, 9.264], [9.348, 0.839, 7.426], [1.266, 7.563, 7.81], [8.046, 8.128, 12.164], [9.539, 5.99, 7.415], [3.376, 6.123, 8.035], [4.043, 7.603, 12.06], [9.514, 4.903, 11.102], [9.103, 8.836, 6.556], [4.45, 9.171, 11.947], [10.32, 1.016, 9.458], [10.342, 3.314, 7.455], [9.633, 1.839, 12.66], [6.829, 3.817, 11.905], [9.23, 7.217, 6.37], [3.14, 1.363, 11.883], [7.273, 9.054, 13.254], [4.748, 5.677, 10.188], [9.24, 4.442, 9.558], [0.458, 2.742, 12.68], [4.172, 0.146, 9.412], [3.627, 6.328, 11.146], [8.191, 4.677, 11.994], [9.854, 6.491, 11.075], [0.034, 8.134, 13.006], [9.571, 7.953, 11.664], [7.96, 9.428, 8.65], [1.605, 1.793, 12.053], [8.132, 0.549, 10.837], [6.523, 4.466, 6.159], [3.907, 4.44, 6.022], [3.986, 0.092, 6.268], [9.106, 10.306, 9.786], [1.427, 7.761, 6.193], [8.323, 10.082, 7.224], [5.651, 4.495, 12.78], [3.16, 5.06, 12.031], [5.176, 6.732, 6.26], [1.083, 5.178, 8.846], [6.45, 5.825, 8.377], [5.37, 0.556, 8.407], [5.196, 3.859, 20.904], [1.92, 0.436, 22.661], [7.219, 4.143, 24.56], [2.14, 2.933, 22.648], [8.254, 7.108, 18.808], [8.822, 5.548, 22.714], [7.22, 7.924, 25.939], [0.224, 6.677, 24.358], [3.719, 4.148, 24.57], [5.47, 5.259, 24.844], [3.717, 7.926, 25.945], [8.843, 2.385, 15.312], [5.47, 0.015, 24.852], [0.219, 4.147, 24.57], [8.969, 1.378, 26.332], [0.613, 8.537, 21.463], [1.968, 1.382, 26.34], [3.719, 2.678, 25.963], [5.469, 1.38, 26.33], [-0.018, 6.898, 22.248], [6.987, 6.844, 22.174], [1.025, 3.708, 20.702], [1.969, 9.075, 26.376], [1.969, 3.827, 26.383], [7.482, 5.825, 20.331], [9.035, 2.793, 22.29], [8.966, 3.823, 26.381], [0.222, 9.401, 24.56], [3.712, 1.429, 24.377], [7.646, 0.394, 20.662], [1.968, 6.632, 26.323], [0.64, 0.875, 15.443], [7.218, 1.425, 24.374], [10.173, 5.848, 20.505], [3.38, 4.706, 21.299], [7.163, 2.983, 20.531], [5.841, 5.259, 22.409], [3.85, 1.255, 22.228], [9.073, 8.755, 19.264], [3.707, 6.677, 24.359], [0.379, 4.826, 18.844], [0.221, 7.925, 25.944], [5.471, 9.071, 26.371], [1.969, 0.021, 24.857], [7.219, 9.398, 24.553], [9.685, 6.068, 17.98], [7.653, 7.516, 16.928], [3.718, 9.402, 24.56], [1.816, 4.569, 15.348], [0.219, 2.678, 25.964], [8.485, 1.665, 19.383], [8.97, 6.628, 26.312], [0.317, 1.644, 22.29], [8.969, 5.258, 24.844], [1.969, 5.265, 24.848], [9.464, 9.557, 21.042], [4.067, 7.829, 15.159], [5.472, 3.824, 26.382], [5.594, 0.203, 22.711], [5.481, 2.681, 22.552], [5.467, 6.63, 26.31], [0.221, 1.43, 24.377], [7.219, 2.676, 25.96], [9.382, 3.508, 19.279], [9.166, 0.267, 22.759], [8.968, 9.068, 26.37], [8.696, 8.002, 22.138], [7.156, 1.54, 22.308], [8.971, 0.015, 24.853], [3.848, 9.975, 20.964], [7.218, 6.671, 24.356], [8.724, 4.362, 21.063], [7.303, 8.284, 14.676], [5.457, 0.405, 17.65], [3.828, 7.456, 20.032], [2.733, 9.006, 17.315], [8.007, 5.825, 15.004], [3.616, 5.119, 18.086], [4.077, 2.246, 20.55], [1.472, 5.366, 22.598], [5.137, 7.972, 22.355], [6.947, 1.311, 18.043], [0.378, 7.502, 14.392], [1.715, 6.313, 16.503], [2.921, 7.644, 16.362], [6.546, 8.105, 20.307], [4.136, 1.424, 17.643], [5.611, 10.253, 16.114], [10.225, 2.058, 16.183], [4.837, 8.571, 20.74], [8.09, 7.198, 15.485], [9.638, 7.764, 15.339], [3.498, 4.401, 14.422], [2.05, 4.192, 21.757], [1.529, 8.315, 14.963], [5.227, 9.616, 18.79], [2.33, 5.361, 18.902], [4.792, 4.662, 18.922], [3.229, 4.207, 16.932], [9.671, 1.302, 17.648], [0.812, 3.202, 14.21], [4.036, 6.54, 17.475], [0.577, 3.574, 16.86], [10.211, 0.943, 20.431]]}, "run_times": ["melt and quench of 2 cells with the learned potential PET-MAD, 64 runs (176 atoms): 3,109 to 8,227 s each on 4 vCPUs (AMD EPYC, Intel Xeon).", "r²SCAN relaxation, 126 runs (176 atoms): 161 to 2,006 s each on 16 vCPUs (AMD EPYC, Intel Xeon).", "HSE06 single point, 3 runs (176 atoms): 823 to 1,023 s each on 16 vCPUs (AMD EPYC)."]}